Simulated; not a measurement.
{"material": "amorphous SiO₂/largely crystalline HfO₂ with an oxide layer of 75% Dy and 25% Sn", "family": "dipole layers between amorphous silica and largely crystalline hafnia", "design": {"dopant": "Dy", "codopant": "Sn", "share": 25}, "added_cations_1e14_per_cm2": {"Dy": 5.44, "Sn": 1.81}, "method": "Learned potentials made this structure. NEP89 quenched the two films, and PET-MAD relaxed them, and then, with every mass set to 25 u, melted the middle of the stack at 5000 K, held it at 3200 K for 4.5 ps, cooled it to 1400 K in 9 ps and then to 100 K, and relaxed it. r²SCAN in our DFT code at 500 eV (PAW, Γ point, dipole correction) then relaxed it for up to 12 steps, towards 0.12 eV/Å. Atoms tagged 0 stayed where the potentials put them, and those tagged 2 moved as one body. The undoped stacks' and crystalline oxides' values were calculated beforehand in our DFT code, with the same PAW files. A threshold shift is the vacuum step of a blank, which is the same stack with a layer of HfO₂, less this stack's. The learned potential is poor for open 4f shells, so it melted Y in place of Dy, and only the DFT relaxation tells the two apart. There Dy is trivalent, with its 4f electrons held in the core, so their levels are left out of the gap.", "check_against_measurements": "This method missed its check: for six elements, differences between mean shifts were 0.32 V off, where 0.25 was allowed and predicting no change gives 0.44. That supports a large change's direction, and not its size. The other quantities are unchecked. Measured with Dy alone, in other stacks: about −0.25 V from a 1 nm cap, of which an unknown share reached the interface (Van Elshocht et al., Journal of Vacuum Science and Technology B 27, 209, 2009). No measured shift was compared for Sn.", "limits": "There is no silicon channel, gate metal or fixed charge, and the layer was put at the interface by hand. The potentials have no explicit long-range electrostatics. PET-MAD's energies favour large dipoles more than r²SCAN's do, so it probably exaggerates differences between layers. The slab's free faces can set its gap. The melt's height is fixed by an assumed volume for each oxide, which the added thickness mostly repeats.", "note": "This is one small glass. Its step scatters from glass to glass by 0.6 to 1.2 V, depending on the layer, so only the mean of many is a prediction. A state's shares are as our DFT code divides it among the atoms, and another division would give other shares.", "caution": "Some of these results are doubtful; see the notes after them.", "zero_of_the_shifts": "The blank only adds HfO₂ to HfO₂, which should shift nothing, yet its vacuum step lies 0.26 ± 0.05 V from that of the stack with no layer, for an unknown cause. So the zero of these shifts is unsure by about that much, and those from the blank were mostly more negative than the measured ones. This layer's mean shift is negative from the blank and positive from the stack with no layer, so the calculation doesn't show which way it moves a threshold.", "threshold_shift_of_all_cells_V": {"mean": -0.245, "standard_error": 0.073, "cells": 123, "mean_from_the_stack_with_no_layer": 0.01}, "r2SCAN": {"vacuum_step_hafnia_less_silica_eV": -1.559, "slab_gap_eV": 4.017, "highest_filled_state_shares": {"O": 0.96, "Si": 0.02, "Hf": 0.01, "Dy": 0.0, "Sn": 0.0}, "lowest_empty_state_shares": {"O": 0.59, "Si": 0.05, "Hf": 0.05, "Dy": 0.04, "Sn": 0.27}, "threshold_shift_V": 0.293, "largest_force_left_eV_per_angstrom": 0.077, "dopants": {"Dy": {"effective_coordination_number": 5.6, "oxygen_bond_angstrom": 2.271, "share_of_its_oxygens_on_Si": 0.31, "share_of_its_oxygens_on_Hf": 0.76}, "Sn": {"effective_coordination_number": 5.67, "oxygen_bond_angstrom": 2.071, "share_of_its_oxygens_on_Si": 0.5, "share_of_its_oxygens_on_Hf": 0.5}}, "Si_O_Si_bridges": 40, "oxygens_on_one_Si": 16, "O_O_bonds": 0}, "structure_from_the_learned_potentials": {"cell_angstrom": [10.5, 10.5, 29.0], "elements": "O O Si O O O O O O Si Si O Si Si Si O O O Si O O O Si O O O Si Si O O Si O O O Si O Si O O Si O O O O O Si O Si O Si Si O O Si Si Si O O O O O Si O O O O Si Si O O O O Hf O O Hf Hf O O Hf O O O Hf O O O O O O O O O Hf O O O Hf Hf O O Hf O Hf O O Hf O Hf O Hf O O O Hf O Hf Hf O O O O O Hf Hf O Hf Hf Hf Hf O O O O O O Hf O O O O Hf O O O O O Dy O O O Dy Dy O O O Dy O O Sn O Sn Dy Dy O", "tags": "011110111000001011111011111000010110111000100010011000110110111011010101211221211111222112112222112221111222212121111222221121121111112211222222111111111111111111111", "positions_angstrom": [[4.499, 5.243, 7.924], [1.936, 2.605, 9.633], [6.984, 6.291, 11.153], [6.196, 6.959, 12.416], [2.358, 8.655, 11.831], [5.368, 9.921, 7.754], [7.531, 6.778, 15.483], [0.297, 1.697, 11.516], [9.649, 8.335, 8.972], [0.792, 3.009, 8.575], [7.914, 2.068, 6.301], [8.447, 5.785, 8.434], [2.76, 0.124, 5.56], [0.438, 2.083, 5.79], [9.2, 6.826, 9.452], [2.792, 8.955, 5.147], [6.35, 4.441, 16.151], [9.195, 0.3, 9.945], [8.919, 5.001, 12.834], [10.477, 6.128, 10.095], [8.098, 8.671, 13.654], [0.823, 3.657, 5.406], [2.445, 9.718, 10.656], [6.097, 1.154, 9.714], [9.922, 8.886, 11.661], [8.013, 2.077, 11.297], [1.84, 2.004, 11.146], [3.788, 9.513, 7.948], [1.086, 4.467, 7.856], [6.609, 2.054, 5.296], [2.963, 7.455, 5.978], [3.442, 6.066, 10.611], [4.731, 3.863, 5.67], [2.78, 0.689, 11.367], [4.526, 5.328, 9.566], [4.02, 1.155, 5.142], [4.299, 3.443, 11.688], [1.066, 9.865, 9.846], [6.329, 10.476, 12.05], [8.201, 5.135, 6.977], [9.337, 1.757, 5.547], [6.716, 5.608, 6.408], [8.066, 4.589, 14.138], [8.079, 3.522, 7.005], [2.84, 0.066, 7.179], [6.01, 0.874, 8.17], [5.938, 5.98, 9.972], [5.057, 2.26, 5.828], [9.622, 5.495, 6.207], [9.446, 1.786, 10.558], [6.563, 1.312, 11.233], [3.342, 8.028, 7.455], [1.396, 0.926, 5.1], [5.08, 5.308, 6.395], [9.227, 9.079, 19.154], [7.736, 5.192, 15.635], [7.493, 1.018, 7.491], [2.977, 10.457, 14.378], [4.595, 4.586, 12.785], [1.676, 6.366, 5.994], [4.517, 3.795, 10.132], [9.52, 8.218, 13.104], [9.877, 2.885, 9.422], [4.261, 6.503, 5.597], [3.602, 9.503, 9.56], [4.799, 6.371, 14.732], [0.707, 5.04, 6.344], [10.028, 9.423, 10.125], [0.707, 1.94, 7.372], [10.26, 4.196, 12.525], [5.08, 1.998, 7.441], [5.9, 10.172, 14.789], [9.104, 4.718, 22.361], [3.81, 7.946, 18.327], [5.296, 2.178, 11.945], [3.852, 2.131, 23.466], [7.352, 2.132, 23.468], [5.239, 2.419, 19.561], [5.601, 6.08, 23.842], [2.029, 8.957, 18.625], [2.156, 7.591, 20.128], [4.214, 5.457, 18.037], [5.466, 8.252, 16.483], [6.357, 8.135, 14.513], [0.348, 8.854, 22.085], [9.105, 3.275, 23.89], [3.852, 8.853, 22.082], [5.547, 4.981, 20.22], [9.22, 2.371, 19.95], [3.856, 6.132, 21.883], [3.454, 10.486, 18.055], [0.288, 2.48, 17.978], [7.346, 8.852, 22.084], [9.096, 9.966, 22.368], [7.35, 6.133, 21.883], [9.097, 0.832, 23.841], [2.265, 5.032, 20.107], [0.587, 6.293, 19.742], [5.6, 9.97, 22.371], [7.356, 3.603, 22.075], [2.101, 3.273, 23.884], [5.799, 4.003, 18.292], [6.28, 0.303, 17.765], [0.336, 1.269, 19.635], [0.475, 5.048, 18.142], [0.352, 6.134, 21.881], [5.604, 4.72, 22.36], [5.601, 0.835, 23.847], [0.349, 7.377, 23.471], [9.478, 7.673, 19.962], [3.85, 7.378, 23.471], [5.45, 10.193, 20.191], [9.096, 8.521, 23.895], [4.625, 2.005, 14.47], [9.217, 3.84, 18.41], [2.027, 10.228, 20.222], [7.583, 6.61, 19.839], [0.35, 2.13, 23.465], [2.1, 6.078, 23.837], [3.854, 3.602, 22.073], [2.1, 0.831, 23.838], [0.348, 0.883, 21.882], [0.762, 7.483, 17.986], [5.736, 9.013, 18.38], [7.347, 7.377, 23.472], [9.23, 5.096, 20.157], [4.754, 0.322, 13.343], [2.1, 9.965, 22.366], [3.889, 6.868, 16.466], [3.991, 6.435, 19.841], [5.781, 7.529, 19.868], [2.335, 7.947, 15.886], [2.672, 3.155, 11.982], [8.929, 10.258, 20.228], [3.858, 0.883, 21.884], [2.1, 8.521, 23.894], [3.818, 1.044, 19.808], [7.464, 2.867, 18.102], [7.348, 0.883, 21.885], [0.352, 3.603, 22.071], [5.597, 8.524, 23.9], [2.104, 4.717, 22.36], [9.1, 6.08, 23.84], [5.603, 3.277, 23.886], [7.802, 8.558, 18.503], [2.315, 6.584, 13.333], [7.381, 5.422, 18.362], [1.169, 5.593, 11.691], [9.603, 6.549, 12.941], [7.81, 4.986, 11.632], [0.245, 8.48, 14.164], [0.581, 6.269, 16.203], [2.266, 3.767, 18.111], [8.051, 7.293, 10.521], [0.014, 9.884, 18.463], [4.238, 2.937, 17.114], [4.682, 0.825, 16.35], [2.511, 5.16, 16.113], [4.445, 8.543, 13.404], [4.207, 6.639, 12.63], [2.183, 2.225, 19.716], [2.246, 8.672, 13.926], [7.205, 1.298, 19.633], [4.461, 4.046, 15.087], [9.129, 4.87, 16.452]]}, "structure_after_r2SCAN": {"cell_angstrom": [10.5, 10.5, 29.0], "elements": "O O Si O O O O O O Si Si O Si Si Si O O O Si O O O Si O O O Si Si O O Si O O O Si O Si O O Si O O O O O Si O Si O Si Si O O Si Si Si O O O O O Si O O O O Si Si O O O O Hf O O Hf Hf O O Hf O O O Hf O O O O O O O O O Hf O O O Hf Hf O O Hf O Hf O O Hf O Hf O Hf O O O Hf O Hf Hf O O O O O Hf Hf O Hf Hf Hf Hf O O O O O O Hf O O O O Hf O O O O O Dy O O O Dy Dy O O O Dy O O Sn O Sn Dy Dy O", "tags": "011110111000001011111011111000010110111000100010011000110110111011010101211221211111222112112222112221111222212121111222221121121111112211222222111111111111111111111", "positions_angstrom": [[4.499, 5.243, 7.924], [1.917, 2.607, 9.654], [7.184, 6.152, 11.109], [6.432, 6.794, 12.407], [2.25, 8.473, 11.656], [5.368, 9.921, 7.754], [8.001, 6.679, 15.212], [0.263, 1.719, 11.527], [9.415, 8.489, 8.804], [0.792, 3.009, 8.575], [7.914, 2.068, 6.301], [8.447, 5.785, 8.434], [2.76, 0.124, 5.56], [0.438, 2.083, 5.79], [9.196, 6.944, 9.307], [2.792, 8.955, 5.147], [6.923, 4.366, 16.002], [9.223, 0.384, 9.842], [9.359, 5.036, 12.621], [10.618, 6.439, 9.794], [8.34, 8.756, 13.595], [0.823, 3.657, 5.406], [2.37, 9.634, 10.547], [6.106, 1.132, 9.714], [9.974, 8.973, 11.521], [8.031, 2.08, 11.286], [1.821, 1.976, 11.159], [3.788, 9.513, 7.948], [1.086, 4.467, 7.856], [6.609, 2.054, 5.296], [2.963, 7.455, 5.978], [3.641, 6.102, 10.596], [4.731, 3.863, 5.67], [2.633, 0.574, 11.268], [4.634, 5.248, 9.559], [4.02, 1.155, 5.142], [4.321, 3.336, 11.678], [1.056, 9.74, 9.625], [6.443, 10.421, 12.039], [8.201, 5.135, 6.977], [9.337, 1.757, 5.547], [6.716, 5.608, 6.408], [8.715, 4.474, 13.993], [8.079, 3.522, 7.005], [2.84, 0.066, 7.179], [6.01, 0.874, 8.17], [6.109, 5.712, 9.996], [5.057, 2.26, 5.828], [9.622, 5.495, 6.207], [9.457, 1.832, 10.529], [6.62, 1.261, 11.216], [3.342, 8.028, 7.455], [1.396, 0.926, 5.1], [5.08, 5.308, 6.395], [9.852, 9.094, 19.074], [8.3, 5.12, 15.448], [7.493, 1.018, 7.491], [3.051, 10.469, 14.019], [4.712, 4.49, 12.753], [1.676, 6.366, 5.994], [4.47, 3.725, 10.12], [9.734, 8.285, 12.987], [9.869, 2.934, 9.4], [4.261, 6.503, 5.597], [3.62, 9.46, 9.551], [5.204, 6.339, 14.678], [0.707, 5.04, 6.344], [9.992, 9.476, 9.964], [0.707, 1.94, 7.372], [10.744, 4.434, 12.125], [5.08, 1.998, 7.441], [6.049, 10.027, 14.81], [9.746, 4.773, 22.277], [4.389, 7.956, 18.257], [5.347, 2.098, 11.935], [4.494, 2.186, 23.382], [7.994, 2.187, 23.384], [5.865, 2.413, 19.414], [6.243, 6.135, 23.757], [2.647, 8.973, 18.539], [2.759, 7.635, 20.056], [4.8, 5.486, 17.958], [6.08, 8.084, 16.467], [6.699, 8.035, 14.422], [0.99, 8.909, 22.001], [9.747, 3.331, 23.806], [4.494, 8.909, 21.998], [6.167, 5.007, 20.131], [9.843, 2.411, 19.86], [4.498, 6.187, 21.799], [4.284, 10.465, 17.963], [0.9, 2.506, 17.898], [7.988, 8.908, 21.999], [9.739, 10.021, 22.284], [7.992, 6.189, 21.799], [9.74, 0.887, 23.756], [2.879, 5.064, 20.012], [1.199, 6.319, 19.66], [6.242, 10.025, 22.287], [7.999, 3.658, 21.99], [2.743, 3.328, 23.8], [6.404, 4.059, 18.205], [7.152, 0.218, 17.703], [0.954, 1.3, 19.539], [1.034, 5.073, 18.049], [0.994, 6.189, 21.797], [6.247, 4.775, 22.275], [6.243, 0.89, 23.763], [0.991, 7.432, 23.387], [10.133, 7.716, 19.918], [4.493, 7.433, 23.387], [6.098, 10.233, 20.11], [9.738, 8.577, 23.811], [5.024, 1.957, 14.527], [9.81, 3.863, 18.321], [2.676, 10.268, 20.108], [8.218, 6.644, 19.745], [0.992, 2.186, 23.381], [2.742, 6.133, 23.753], [4.496, 3.657, 21.989], [2.742, 0.886, 23.754], [0.99, 0.938, 21.798], [1.397, 7.482, 17.911], [6.338, 9.003, 18.296], [7.989, 7.433, 23.388], [9.843, 5.135, 20.074], [4.921, 0.293, 13.387], [2.742, 10.02, 22.282], [4.349, 6.891, 16.415], [4.6, 6.462, 19.758], [6.394, 7.547, 19.768], [2.808, 7.978, 15.778], [2.778, 2.957, 12.048], [9.562, 10.287, 20.137], [4.5, 0.938, 21.8], [2.742, 8.576, 23.81], [4.452, 1.061, 19.736], [8.057, 2.889, 18.005], [7.99, 0.939, 21.8], [0.994, 3.658, 21.987], [6.239, 8.58, 23.816], [2.746, 4.772, 22.275], [9.743, 6.135, 23.755], [6.245, 3.333, 23.802], [8.439, 8.506, 18.455], [2.558, 6.551, 13.354], [8.001, 5.448, 18.271], [1.4, 6.12, 11.392], [9.822, 6.647, 12.73], [8.129, 4.924, 11.549], [0.481, 8.488, 14.038], [1.111, 6.256, 16.11], [2.85, 3.798, 18.044], [8.107, 7.278, 10.477], [0.636, 9.898, 18.377], [4.822, 3.019, 17.077], [5.58, 0.992, 16.425], [3.043, 5.175, 16.078], [4.606, 8.47, 13.244], [4.441, 6.534, 12.634], [2.81, 2.238, 19.614], [2.478, 8.626, 13.781], [7.846, 1.314, 19.549], [4.919, 4.04, 15.05], [9.677, 4.879, 16.329]]}, "notes_on_the_results": {"known_limit": "Where our DFT code holds a lanthanide's 4f shell in the core, it uses pslibrary's PAW files with an added f projector. That projector was set by agreement with VASP, so a repeat in VASP isn't wholly independent. "}, "run_times": ["melt and quench of 2 cells with the learned potential PET-MAD, 64 runs (165 atoms): 2,145 to 5,283 s each on 4 vCPUs (AMD EPYC, Intel Xeon).", "r²SCAN relaxation in our DFT code, 126 runs (165 atoms): 118 to 1,327 s each on 16 vCPUs (AMD EPYC, Intel Xeon).", "HSE06 single point in our DFT code, 4 runs (165 atoms): 868 to 1,175 s each on 16 vCPUs (AMD EPYC, Intel Xeon)."]}